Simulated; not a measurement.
{"formula": "Cs2MgZn2Se4", "space_group": "C2/m", "property": "effective masses", "method": {"name": "r²SCAN+rVV10 without spin–orbit coupling or phonons, as the bare bands' conductivity masses, averaged over each edge's carriers at 300 K", "program": "The DFT code and BoltzTraP2 26.3.1", "known_error": "In our tests against HSE06 with spin–orbit coupling, r²SCAN's mean masses were 8% off for the electrons of 12 semiconductors and 13% off for the holes of nine, which were mostly too light."}, "notes": ["A carrier's mass is the harmonic mean over directions.", "The distance to the next band is the least at one k-point, among the states within 0.1 eV of the edge.", "The remaining notes are on the crystal's structure and ground state.", "The gap in r²SCAN+rVV10 is typically 20 to 30% too narrow, by our tests."], "structure": {"cell": {"a": 15.719, "b": 4.038, "c": 8.178, "beta": 107.08}, "sites": [["Cs", "4i", 0.1283, 0, 0.5425], ["Mg", "2a", 0, 0, 0], ["Zn", "4i", 0.3295, 0, 0.0238], ["Se", "4i", 0.203, 0, 0.1625], ["Se", "4i", 0.4792, 0, 0.2098]], "relaxed_in": "r²SCAN+rVV10", "starting_structure": "a calculated one from the Alexandria database"}, "values": {"electron_mass_mₑ": 0.24, "electron_masses_by_direction_mₑ": {"along b": 0.22, "normal to the bc plane": 0.24, "along c": 0.27}, "electron_density_of_states_mass_mₑ": 0.23, "effective_density_of_conduction_states_at_300_K_per_cm3": 2.8e+18, "conduction_bottom_at": "Γ", "distance_to_the_next_conduction_band_eV": 0.3, "hole_mass_mₑ": 1.1, "hole_masses_by_direction_mₑ": {"at 15° from [10−1]": 0.7, "along b": 1.4, "at 21° from [101]": 2.0}, "hole_density_of_states_mass_mₑ": 2.7, "effective_density_of_valence_states_at_300_K_per_cm3": 1.1e+20, "valence_top_at": "Γ", "distance_to_the_next_valence_band_eV": 0.0}, "ground_state": {"method": "r²SCAN+rVV10", "program": "dft", "energy_above_hull_meV_per_atom": 29, "magnetic_order": "none"}, "run_times": {"this_property": ["r²SCAN+rVV10 single point with band energies, 6 runs (9 atoms, 36 k-points): from 5 s (bands at 58 k-points) to 26 s (bands at 320 k-points) on 16 vCPUs, summing to 88 s.", "r²SCAN+rVV10 single point with band energies (9 atoms, 36 k-points, bands at 1 k-point): 6 s on 4 vCPUs (Intel Xeon).", "BoltzTraP2, band interpolation and Boltzmann transport (9 atoms, 6 bands, 643 irreducible k-points): 30 s on 4 vCPUs (AMD EPYC).", "Together these used 26 vCPU-minutes."]}}